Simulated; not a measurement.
{"formula": "SrSc2MgAu4", "space_group": "R-3m", "property": "plasma frequency and Fermi velocity", "method": {"name": "r²SCAN", "program": "The DFT code and BoltzTraP2 26.3.1", "known_error": "In our tests on 28 metals, its plasma frequencies missed the measured ones by 13% in the median and were mostly too high, most of all in the magnets Fe and FeSn, at 1.7 and 2.6 times the measured."}, "notes": ["BoltzTraP2 interpolated the bands from 319 irreducible k-points. The sums over the Fermi surface are at 300 K, without spin–orbit coupling. The plasma frequency is Drude's, unscreened. All electrons are taken to have one mean free path λ, which isn't calculated. Correlations that make electrons heavier are left out."], "values": {"plasma_frequency_eV": 3.29, "rms_fermi_velocity_1e5_m_per_s": 3.9, "resistivity_times_mean_free_path_1e-16_ohm_m2": 18.7, "lowest_plasma_frequency_eV": 3.15, "highest_plasma_frequency_eV": 3.35, "resistivity_times_mean_free_path_along_best_axis_1e-16_ohm_m2": 17.6, "resistivity_times_mean_free_path_along_worst_axis_1e-16_ohm_m2": 21.6}, "structure": {"cell": {"a": 4.693, "c": 27.539}, "sites": [["Sr", "3a", 0, 0, 0], ["Sc", "6c", 0, 0, 0.2348], ["Mg", "3b", 0, 0, 0.5], ["Au", "6c", 0, 0, 0.1305], ["Au", "6c", 0, 0, 0.4017]], "relaxed_in": "r²SCAN", "starting_structure": "a calculated one from the Alexandria database"}, "ground_state": {"method": "r²SCAN", "program": "dft", "energy_above_hull_meV_per_atom": 70, "magnetic_order": "none"}, "notes_on_the_results": {"notes": ["The plasma frequency is 3.35 eV in the ab plane and 3.15 along c, with a root mean square of 3.29. On their own k-mesh, these sums have 0.60 states per eV and atom at the Fermi level.", "The resistivity times λ is 17.6 × 10⁻¹⁶ Ω m² in the ab plane and 21.6 along c, with a harmonic mean of 18.7."]}, "run_times": {"this_property": ["r²SCAN single point with band energies (8 atoms, 338 k-points, bands at 50 k-points): 13 s on 4 vCPUs (Intel Xeon).", "r²SCAN single point with band energies, 4 runs (8 atoms, 338 k-points): from 6 s (bands at 144 k-points) to 19 s (bands at 320 k-points) on 16 vCPUs, summing to 54 s.", "BoltzTraP2, band interpolation and Boltzmann transport, 3 runs (8 atoms, 5 bands): from 3 s (50 irreducible k-points) to 5 s (144 irreducible k-points) on 4 vCPUs (AMD EPYC), summing to 12 s.", "Together these used 16 vCPU-minutes."]}}